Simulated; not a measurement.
{"formula": "La2ScCu2", "space_group": "P4/mbm", "property": "orbital make-up of the electronic states", "method": {"name": "r²SCAN, with Löwdin's projections of the states", "program": "our DFT code", "known_error": "In our tests on 61 crystals, our DFT code and VASP agreed within 0.05 eV on a centre and 1 point on a share nine times in ten, but another choice of orbitals often changes a share by 10 to 60% of itself, and typically moves a centre by 0.1 eV, or by 0.3 for an early metal's d and 0.7 for a metal's p."}, "notes": ["Our DFT code projects the states on free atoms' orbitals, made orthogonal by Löwdin's method, and our own script averages over energy, so counts and shares are approximate.", "A shell's centre is the mean energy of the middle 80% of its filled states, over all its element's atoms, and its marks are the means around their 10% and 90% points. Its count includes its share of the bonds, so a formally empty shell has one too.", "Energies are from the Fermi level, and states are counted down to −12 eV, or −17 for La 5d and Sc 3d. A shell may have gaps between its marks, so its centre is a mean and needn't be a level. Weight in a distant band can pull a mark far out, and the centre too.", "Densities of states are of both spins, and are converged to about 5%, except beside narrow peaks and in dips. Those at the Fermi level are averaged over about 0.1 eV, so beside a steep edge they take in its tail.", "The rest of the states lies in shells that aren't named, such as most elements' outer s, or in no orbital, as between the atoms. Most metals' empty p shells aren't projected on, so their neighbours' counts and shares take in part of that weight.", "The d shells of La and Sc are wide enough to take in part of the neighbours' states, so their weight in the filled states and at the Fermi level can be too high.", "The f shell of La is empty in the free atom, so its count is mixed in from other states, and its weight in the filled states and at the Fermi level depends much on the projection."], "values": {"filled_shells": {"La 5d": {"electrons_per_atom": 2.6, "centre_eV": -1.62, "lower_mark_eV": -3.8, "upper_mark_eV": -0.2}, "La 4f": {"electrons_per_atom": 0.2, "centre_eV": -1.26, "lower_mark_eV": -3.4, "upper_mark_eV": -0.1}, "Sc 3d": {"electrons_per_atom": 1.6, "centre_eV": -0.92, "lower_mark_eV": -3.0, "upper_mark_eV": -0.1}, "Cu 3d": {"electrons_per_atom": 9.7, "centre_eV": -3.29, "lower_mark_eV": -3.7, "upper_mark_eV": -2.9}}, "states_at_the_fermi_level_per_eV_per_atom": 1.01, "mean_states_per_eV_per_atom_in_ranges_from_the_fermi_level": {"−1.5 to 0 eV": 0.73, "−0.3 to 0 eV": 1.0, "0 to 0.3 eV": 0.91, "0 to 1.5 eV": 1.37}, "shares_at_the_fermi_level_percent": {"La 5d": 49, "Sc 3d": 22, "La 4f": 6, "Cu 3d": 3, "the rest": 20}, "states_at_the_fermi_level_per_eV_per_atom_of_its_element": {"La 5d": 1.24, "La 4f": 0.15, "Sc 3d": 1.1, "Cu 3d": 0.07}}, "structure": {"cell": {"a": 7.974, "c": 3.864}, "sites": [["La", "4g", 0.1787, 0.6787, 0], ["Sc", "2b", 0, 0, 0.5], ["Cu", "4h", 0.3823, 0.8823, 0.5]], "relaxed_in": "r²SCAN", "starting_structure": "a calculated one from the Alexandria database"}, "ground_state": {"method": "r²SCAN", "program": "our DFT code", "energy_above_hull_meV_per_atom": 97, "magnetic_order": "none"}, "notes_on_the_results": {"notes": ["Within 1.5 eV of the Fermi level the density of states, per eV and atom and averaged over about 0.1 eV, is highest (2.74) at +0.80 eV. It stays above half of that from +0.48 to +1.08 eV. Within 1.5 eV of the Fermi level it is lowest (0.27) at −1.25 eV."]}, "run_times": {"this_property": ["Our DFT code, r²SCAN single point with density of states (10 atoms, 225 k-points, 1,377-point k-mesh for the density of states): 32 s on 16 vCPUs (Intel Xeon)."]}}